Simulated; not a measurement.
{"material": "amorphous Ge₃₆Si₂₇Te₃₇", "nominal_atomic_percent": {"Ge": 36.0, "Si": 27.0, "Te": 37.0}, "how_its_cells_were_made": "A learned potential (a NEP) cooled 6 melts of about 100 atoms (starting temperature 1200 K) at 0.7 K/ps, under 0.3 GPa, and another, PET-MAD, annealed them. VASP, in r²SCAN+rVV10 without spin, then relaxed each glass's atoms and volume at 0 K. The melts were cooled under a load, which was chosen to bring six trial glasses near their measured densities. So fast a quench leaves more disorder than a real glass has, and the composition may really crystallise or unmix.", "cell": "Number 5 of 6. One cell's values scatter about the glass's.", "atoms_in_the_cell": {"Ge": 36, "Si": 27, "Te": 37}, "structure": {"method": "A learned potential's quench, last relaxed in r²SCAN+rVV10 by our DFT code.", "cubic_cell_side_angstrom": 14.124, "positions_angstrom": {"Ge": [[4.5, 12.7, 2.42], [7.76, 5.23, 13.18], [2.79, 8.59, 9.04], [3.81, 4.31, 9.65], [9.52, 13.78, 3.36], [0.7, 12.31, 0.04], [9.11, 12.48, 5.53], [6.55, 1.69, 3.54], [4.12, 6.51, 8.57], [11.79, 8.95, 4.39], [9.55, 6.3, 11.71], [9.28, 13.91, 12.55], [6.31, 12.43, 5.48], [13.15, 4.6, 11.43], [3.86, 9.54, 0.47], [9.98, 4.11, 2.02], [12.87, 6.83, 10.06], [12.81, 10.97, 9.81], [7.94, 2.39, 5.43], [13.78, 2.62, 10.12], [9.82, 1.81, 9.36], [9.79, 9.02, 8.59], [8.9, 9.28, 0.9], [5.99, 3.81, 2.56], [13.67, 9.92, 3.08], [3.47, 9.74, 6.83], [2.11, 12.21, 2.11], [12.86, 12.22, 3.57], [7.15, 2.93, 12.63], [11.48, 9.86, 6.65], [2.3, 12.66, 8.82], [0.19, 12.81, 10.3], [2.6, 9.74, 11.26], [0.42, 4.36, 13.44], [7.73, 0.4, 1.84], [0.52, 7.79, 8.61]], "Si": [[1.59, 11.9, 11.98], [7.47, 2.06, 10.41], [1.35, 2.07, 13.61], [12.28, 1.17, 1.1], [4.26, 3.49, 1.0], [6.42, 7.19, 9.0], [3.34, 5.65, 1.07], [2.09, 2.52, 9.78], [2.35, 5.75, 13.11], [13.54, 9.79, 7.87], [13.68, 4.87, 1.52], [4.98, 7.33, 0.66], [10.56, 2.58, 0.29], [4.76, 2.93, 12.9], [5.78, 6.49, 12.7], [6.35, 8.15, 11.16], [10.85, 0.13, 10.78], [3.16, 6.07, 6.44], [8.54, 1.53, 14.01], [11.61, 5.86, 2.12], [13.79, 0.42, 13.59], [7.79, 4.98, 1.46], [2.93, 1.71, 11.91], [5.46, 4.96, 4.57], [11.37, 13.29, 1.95], [4.2, 4.95, 11.9], [13.11, 0.52, 11.31]], "Te": [[9.56, 10.07, 3.51], [7.12, 7.37, 2.19], [2.57, 1.81, 1.7], [1.13, 11.25, 6.69], [3.65, 13.41, 11.77], [2.13, 1.0, 7.74], [12.02, 2.74, 8.12], [10.82, 3.53, 12.06], [10.22, 2.27, 4.11], [3.57, 3.7, 5.69], [10.93, 7.51, 0.37], [11.03, 6.63, 8.23], [8.67, 8.98, 11.6], [5.07, 11.73, 7.7], [2.22, 9.77, 3.18], [0.66, 6.34, 6.45], [8.36, 0.54, 7.26], [10.49, 12.11, 9.42], [13.22, 10.26, 0.54], [4.55, 7.32, 4.74], [7.82, 5.26, 9.78], [11.85, 12.54, 6.02], [5.64, 10.63, 3.51], [5.11, 10.23, 11.92], [5.91, 13.39, 0.4], [1.47, 6.01, 2.77], [7.57, 8.44, 7.12], [11.48, 6.4, 4.56], [7.62, 4.94, 5.94], [13.38, 2.69, 2.83], [5.49, 2.35, 8.85], [1.74, 8.24, 13.33], [12.49, 8.99, 11.53], [10.62, 12.03, 13.92], [4.52, 0.31, 4.45], [0.84, 13.71, 3.81], [7.27, 13.64, 10.87]]}}, "density": {"method": "The volume that VASP's r²SCAN+rVV10 gave after the learned potential's quench.", "known_error": "It was about 4% under the measured density in 32 chalcogenide glasses and films.", "g_per_cm3": 4.77}, "thermal_conductivity": {"method": "Calculated by the harmonic theory of Allen and Feldman, in r²SCAN+rVV10 without spin, by our plane-wave PAW DFT code. That relaxed the cell's atoms again at its volume, to 0.003 eV/Å, and found its force constants by perturbation theory, at 300 eV and Γ. They were interpolated to 4×4×4 wavevectors, with the long-ranged forces of the Born charges. A mode's diffusivity sums its couplings to the others by the heat flux, and we gave that sum's delta function a Gaussian's standard deviation of 0.47 meV, which is four spacings of the lower half of the modes. The modes have Bose–Einstein statistics, and the structure is frozen at every temperature. Anharmonicity, the long free paths of sound waves, any electrons' heat and a film's interfaces are left out.", "known_error": "It usually reads low, and it failed its check on changes. For about 35 chalcogenide glasses and films at room temperature, it gave a median of about 0.75 of the measured value, and 0.6 to 1.15 for eight in ten. Most bulk selenides read about 0.7, as did Ge₂Sb₂Te₅, the best-measured film, while one laboratory's films and two Te-rich glasses mostly read high. It followed the changes among bulk Ge–Ga–Se glasses, but among like tellurides it did worse than assuming none. Other temperatures are unchecked, and many such glasses soften or crystallise below 600 K.", "at_300_k_w_per_m_k": 0.186, "along_x_y_and_z_at_300_k_w_per_m_k": [0.218, 0.169, 0.171], "by_temperature_w_per_m_k": {"100 K": 0.163, "150 K": 0.176, "200 K": 0.181, "250 K": 0.184, "300 K": 0.186, "400 K": 0.188, "500 K": 0.189, "600 K": 0.189}}, "dielectric_response": {"method": "Perturbation theory in r²SCAN+rVV10 by our DFT code, on one shifted k-point, with the ions' part from the harmonic modes at Γ. One soft mode can dominate that part in a cell.", "known_error": "These weren't checked against measurements, and defect levels in a quenched cell's gap can inflate them. In 99 chalcogenide cells the electronic constant was a median 6% above that of a method in VASP, and the static one 9%. In this cell, the program warned that the k-points may be too few for this response.", "electronic_dielectric_constant": 17.9, "static_dielectric_constant": 27.7, "mean_born_charges_e": {"Ge": 1.15, "Si": 0.7, "Te": -1.63}}, "run_times": ["r²SCAN+rVV10 relaxation, perturbation theory with a field and Allen–Feldman sums in our DFT code (100 atoms): 940 s on 16 vCPUs (AMD EPYC)."]}